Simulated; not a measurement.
{"formula": "PbGe(PO4)2", "space_group": "C2/m", "property": "Bader charges", "method": {"name": "r²SCAN, with Bader's analysis of the density", "program": "our DFT code", "known_error": "In our tests on over 100 crystals, our DFT code's and VASP's mean charges of an element differed by 0.01 e in the median, and by about 0.3 e at most, in perchlorates, where our DFT code's match a calculation with all the electrons."}, "notes": ["A Bader charge is not an oxidation state: in a salt it's usually smaller, and in an alloy it also counts how the atoms share the space.", "Our own script averages the atoms' charges, and gives any maximum of the density on a bond between two like atoms of a non-metal or metalloid to those atoms.", "The values leave out spin–orbit coupling.", "The remaining notes are on the crystal's structure and ground state.", "The gap in r²SCAN is typically 20 to 30% too narrow, by our tests.", "With spin–orbit coupling a gap in r²SCAN is usually too narrow, so it needn't be nearer the real one than the gap without."], "caution": "The crystal's structure or ground state is in some doubt; see the notes after the results.", "structure": {"cell": {"a": 7.89, "b": 5.099, "c": 7.424, "beta": 94.01}, "sites": [["Pb", "2a", 0, 0, 0], ["Ge", "2c", 0, 0, 0.5], ["P", "4i", 0.3666, 0, 0.7049], ["O", "4i", 0.2303, 0, 0.5491], ["O", "4i", 0.3092, 0, 0.8946], ["O", "8j", 0.0198, 0.2529, 0.3163]], "relaxed_in": "r²SCAN", "starting_structure": "a calculated one, made by putting other elements into a structure from the Materials Project or the Crystallography Open Database and relaxing it with the learned potential PET-OMat"}, "values": {"mean_charges_e": {"Pb": 1.59, "Ge": 2.7, "P": 3.89, "O": -1.51}, "mean_basin_volumes_Å3": {"Pb": 21.7, "Ge": 5.7, "P": 2.8, "O": 14.4}}, "ground_state": {"method": "r²SCAN", "program": "our DFT code", "energy_above_hull_meV_per_atom": 5, "magnetic_order": "none"}, "notes_on_the_results": {"notes": ["The remaining notes are on the crystal's structure and ground state.", "The crystal lies 5 meV per atom above another structure of this formula, one built by analogy with a form of CaGeP₂O₈, in space group C2/c."]}, "run_times": {"this_property": ["Our DFT code, r²SCAN single point with Bader charges (12 atoms, 256 k-points): 33 s on 4 vCPUs (Intel Xeon)."]}}